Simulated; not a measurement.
{"material": "amorphous SiO₂/largely crystalline HfO₂ with an oxide layer of 75% B and 25% Ga", "family": "dipole layers between amorphous silica and largely crystalline hafnia", "design": {"dopant": "B", "codopant": "Ga", "share": 25}, "added_cations_1e14_per_cm2": {"B": 5.44, "Ga": 1.81}, "method": "Learned potentials made this structure. NEP89 quenched the two films, and PET-MAD relaxed them, and then, with every mass set to 25 u, melted the middle of the stack at 5000 K, held it at 3200 K for 4.5 ps, cooled it to 1400 K in 9 ps and then to 100 K, and relaxed it. r²SCAN at 500 eV (PAW, Γ point, dipole correction) then relaxed it for up to 12 steps, towards 0.12 eV/Å. Atoms tagged 0 stayed where the potentials put them, and those tagged 2 moved as one body. The undoped stacks' and crystalline oxides' values were calculated beforehand in the DFT code, with the same PAW files. A threshold shift is the vacuum step of a blank, which is the same stack with a layer of HfO₂, less this stack's.", "check_against_measurements": "This method missed its check: for six elements, differences between mean shifts were 0.32 V off, where 0.25 was allowed and predicting no change gives 0.44. That supports a large change's direction, and not its size. The other quantities are unchecked. No measured shift was compared for B. No measured shift was compared for Ga.", "limits": "There is no silicon channel, gate metal or fixed charge, and the layer was put at the interface by hand. The potentials have no explicit long-range electrostatics. PET-MAD's energies favour large dipoles more than r²SCAN's do, so it probably exaggerates differences between layers. The slab's free faces can set its gap. The melt's height is fixed by an assumed volume for each oxide, which the added thickness mostly repeats.", "note": "This is one small glass. Its step scatters from glass to glass by 0.6 to 1.2 V, depending on the layer, so only the mean of many is a prediction. A state's shares are as the DFT code divides it among the atoms, and another division would give other shares.", "zero_of_the_shifts": "The blank only adds HfO₂ to HfO₂, which should shift nothing, yet its vacuum step lies 0.26 ± 0.05 V from that of the stack with no layer, for an unknown cause. So the zero of these shifts is unsure by about that much, and those from the blank were mostly more negative than the measured ones.", "threshold_shift_of_all_cells_V": {"mean": 0.026, "standard_error": 0.08, "cells": 128, "mean_from_the_stack_with_no_layer": 0.29}, "r2SCAN": {"vacuum_step_hafnia_less_silica_eV": -1.756, "slab_gap_eV": 4.29, "highest_filled_state_shares": {"O": 0.95, "Si": 0.01, "Hf": 0.03, "B": 0.01, "Ga": 0.0}, "lowest_empty_state_shares": {"O": 0.4, "Si": 0.0, "Hf": 0.6, "B": 0.0, "Ga": 0.0}, "threshold_shift_V": -0.099, "largest_force_left_eV_per_angstrom": 0.087, "dopants": {"B": {"effective_coordination_number": 2.94, "oxygen_bond_angstrom": 1.368, "share_of_its_oxygens_on_Si": 0.4, "share_of_its_oxygens_on_Hf": 0.27}, "Ga": {"effective_coordination_number": 3.58, "oxygen_bond_angstrom": 1.819, "share_of_its_oxygens_on_Si": 0.25, "share_of_its_oxygens_on_Hf": 0.38}}, "Si_O_Si_bridges": 43, "oxygens_on_one_Si": 10, "O_O_bonds": 0}, "structure_from_the_learned_potentials": {"cell_angstrom": [10.5, 10.5, 29.0], "elements": "O O O O O O O O O O Si O O Si O Si O Si Si Si O O Si O Si Si O O O O O O O O O Si Si Si Si O O O O Si Si Si Si O O O O O O Si O Si Si Si O Si Si O O O Si O O O O O O O Hf O O Hf O O O Hf Hf O Hf O Hf Hf Hf Hf O Hf O O Hf O O O Hf Hf Hf O O O O O O O O O O O O Hf Hf O Hf Hf O O O Hf O O Hf O O O O O Hf O O O O O O Hf O O Hf O O O O Hf B O B B O O O B O O O Ga Ga O O O B O O B", "tags": "00000010100110011001011100111000000101111111001101010010101110101011111111121122221111221121212211222221111222121122121111112121212212212211222211111111111111111111", "positions_angstrom": [[5.554, 1.892, 6.413], [6.562, 4.452, 5.905], [10.26, 9.547, 7.851], [0.335, 1.472, 8.969], [4.855, 10.169, 7.778], [3.696, 0.195, 5.437], [9.945, 3.794, 11.909], [0.95, 10.071, 5.524], [3.081, 8.526, 14.692], [6.982, 8.707, 7.879], [5.445, 3.518, 6.707], [1.142, 9.222, 12.991], [4.426, 0.843, 11.595], [2.313, 3.588, 6.341], [0.058, 5.784, 8.116], [3.471, 7.432, 9.858], [10.056, 6.345, 12.786], [0.138, 5.9, 6.502], [1.889, 1.726, 8.573], [7.568, 8.509, 12.557], [4.656, 7.613, 8.683], [2.048, 7.233, 9.1], [1.566, 9.014, 14.56], [8.14, 3.929, 9.826], [2.177, 0.62, 5.897], [10.296, 10.442, 9.179], [10.189, 2.015, 17.903], [1.893, 1.144, 12.097], [7.914, 2.063, 11.578], [8.821, 9.131, 5.82], [3.919, 3.954, 6.25], [5.776, 3.847, 8.297], [0.394, 7.495, 6.152], [2.238, 0.575, 7.505], [6.264, 9.827, 5.637], [4.707, 9.751, 11.339], [7.304, 8.705, 6.265], [3.152, 1.783, 11.28], [0.852, 6.175, 9.446], [9.023, 8.215, 11.876], [8.819, 0.149, 9.854], [7.558, 4.656, 12.282], [3.562, 6.129, 10.879], [2.628, 4.828, 11.284], [7.601, 5.665, 6.347], [6.919, 4.729, 9.101], [8.492, 0.559, 11.407], [5.114, 9.235, 12.798], [7.612, 5.646, 7.97], [5.117, 5.123, 12.823], [9.173, 5.46, 5.901], [9.871, 0.538, 12.266], [2.057, 3.175, 7.888], [10.387, 9.056, 6.308], [0.759, 9.851, 10.385], [5.102, 0.3, 6.293], [6.333, 5.663, 11.887], [5.566, 8.991, 8.643], [1.513, 4.84, 10.09], [0.817, 10.41, 11.928], [8.413, 3.587, 11.397], [7.103, 7.134, 5.81], [6.117, 5.484, 10.284], [1.957, 2.213, 5.475], [0.16, 4.826, 12.953], [1.336, 4.87, 5.991], [3.482, 8.801, 10.761], [0.658, 7.965, 15.41], [3.369, 3.384, 11.403], [10.312, 6.866, 10.466], [2.939, 1.525, 9.721], [5.799, 9.547, 10.141], [6.372, 0.596, 19.412], [4.796, 2.06, 19.998], [8.379, 6.982, 19.702], [1.374, 7.24, 22.031], [5.817, 9.331, 15.688], [8.446, 4.391, 19.786], [8.374, 5.874, 23.506], [10.124, 4.575, 23.135], [4.877, 1.991, 22.034], [4.877, 5.871, 23.503], [10.137, 5.674, 19.393], [5.578, 2.086, 15.773], [10.437, 6.085, 15.821], [8.399, 8.141, 17.787], [6.622, 9.824, 23.133], [6.627, 4.578, 23.134], [1.762, 4.954, 12.658], [5.019, 8.377, 18.418], [6.623, 8.351, 21.741], [1.502, 0.025, 15.229], [1.374, 1.989, 22.035], [1.673, 10.213, 18.723], [1.373, 8.68, 23.556], [8.372, 0.622, 23.51], [8.431, 3.123, 18.254], [10.339, 0.666, 19.366], [10.122, 9.825, 23.134], [3.125, 3.1, 21.749], [10.125, 3.101, 21.747], [8.371, 8.68, 23.553], [4.878, 3.431, 23.56], [3.193, 8.078, 17.753], [1.151, 7.224, 19.896], [7.035, 4.464, 17.656], [1.598, 5.22, 16.492], [4.871, 0.622, 23.506], [10.124, 8.351, 21.744], [3.124, 8.352, 21.744], [4.618, 9.901, 19.712], [8.374, 7.239, 22.028], [3.219, 3.982, 19.779], [10.263, 7.01, 17.773], [4.873, 7.239, 22.029], [3.126, 4.575, 23.136], [1.474, 1.824, 20.024], [1.375, 5.87, 23.504], [6.432, 6.987, 17.673], [6.626, 5.656, 19.394], [3.663, 1.042, 14.786], [1.376, 4.573, 19.249], [1.311, 8.284, 18.264], [9.835, 4.483, 17.536], [8.375, 3.432, 23.56], [6.945, 9.362, 18.718], [10.122, 5.822, 21.548], [4.88, 4.73, 19.32], [8.374, 1.988, 22.035], [6.885, 1.738, 17.71], [1.374, 3.429, 23.563], [3.117, 0.573, 21.549], [8.357, 1.545, 19.8], [3.124, 5.824, 21.549], [10.12, 0.573, 21.55], [3.246, 0.868, 19.252], [4.874, 8.679, 23.557], [6.622, 0.573, 21.549], [1.248, 3.476, 17.265], [5.17, 7.177, 19.924], [1.371, 0.62, 23.508], [6.626, 5.823, 21.546], [6.627, 3.102, 21.746], [3.123, 9.826, 23.134], [5.11, 4.51, 14.058], [9.824, 9.4, 18.582], [7.145, 9.095, 15.34], [5.703, 1.528, 17.003], [8.096, 9.332, 16.264], [6.679, 7.226, 12.079], [4.408, 3.285, 14.13], [2.274, 1.144, 15.253], [7.412, 10.06, 12.069], [8.444, 6.562, 16.11], [7.51, 8.532, 14.155], [6.874, 5.681, 16.288], [4.509, 9.538, 14.454], [2.962, 2.753, 18.21], [5.689, 5.074, 15.127], [10.332, 4.568, 14.5], [4.53, 2.195, 14.908], [1.863, 2.306, 15.744], [4.808, 0.751, 17.679], [9.821, 7.138, 11.707]]}, "structure_after_r2SCAN": {"cell_angstrom": [10.5, 10.5, 29.0], "elements": "O O O O O O O O O O Si O O Si O Si O Si Si Si O O Si O Si Si O O O O O O O O O Si Si Si Si O O O O Si Si Si Si O O O O O O Si O Si Si Si O Si Si O O O Si O O O O O O O Hf O O Hf O O O Hf Hf O Hf O Hf Hf Hf Hf O Hf O O Hf O O O Hf Hf Hf O O O O O O O O O O O O Hf Hf O Hf Hf O O O Hf O O Hf O O O O O Hf O O O O O O Hf O O Hf O O O O Hf B O B B O O O B O O O Ga Ga O O O B O O B", "tags": "00000010100110011001011100111000000101111111001101010010101110101011111111121122221111221121212211222221111222121122121111112121212212212211222211111111111111111111", "positions_angstrom": [[5.554, 1.892, 6.413], [6.562, 4.452, 5.905], [10.26, 9.547, 7.851], [0.335, 1.472, 8.969], [4.855, 10.169, 7.778], [3.696, 0.195, 5.437], [10.026, 3.79, 11.828], [0.95, 10.071, 5.524], [3.314, 8.426, 14.551], [6.982, 8.707, 7.879], [5.445, 3.518, 6.707], [1.284, 9.22, 12.958], [4.487, 0.816, 11.579], [2.313, 3.588, 6.341], [0.058, 5.784, 8.116], [3.498, 7.422, 9.871], [10.187, 6.306, 12.818], [0.138, 5.9, 6.502], [1.889, 1.726, 8.573], [7.683, 8.485, 12.546], [4.656, 7.613, 8.683], [2.066, 7.232, 9.128], [1.817, 8.973, 14.483], [8.143, 3.904, 9.803], [2.177, 0.62, 5.897], [10.296, 10.442, 9.179], [10.65, 2.012, 17.79], [1.97, 1.142, 12.087], [7.998, 2.063, 11.605], [8.821, 9.131, 5.82], [3.919, 3.954, 6.25], [5.776, 3.847, 8.297], [0.394, 7.495, 6.152], [2.238, 0.575, 7.505], [6.264, 9.827, 5.637], [4.779, 9.723, 11.35], [7.304, 8.705, 6.265], [3.225, 1.764, 11.253], [0.888, 6.145, 9.436], [9.162, 8.199, 11.926], [8.839, 0.138, 9.881], [7.665, 4.663, 12.264], [3.623, 6.11, 10.868], [2.707, 4.794, 11.232], [7.601, 5.665, 6.347], [6.919, 4.729, 9.101], [8.576, 0.561, 11.437], [5.277, 9.224, 12.784], [7.612, 5.646, 7.97], [5.249, 5.147, 12.868], [9.173, 5.46, 5.901], [9.966, 0.532, 12.274], [2.057, 3.175, 7.888], [10.387, 9.056, 6.308], [0.794, 9.853, 10.366], [5.102, 0.3, 6.293], [6.433, 5.664, 11.883], [5.566, 8.991, 8.643], [1.587, 4.81, 10.045], [0.905, 10.403, 11.907], [8.481, 3.582, 11.361], [7.103, 7.134, 5.81], [6.144, 5.47, 10.3], [1.957, 2.213, 5.475], [0.261, 4.765, 12.909], [1.336, 4.87, 5.991], [3.541, 8.771, 10.808], [0.939, 7.945, 15.379], [3.469, 3.363, 11.367], [10.348, 6.79, 10.486], [2.955, 1.507, 9.706], [5.851, 9.53, 10.138], [6.84, 0.582, 19.274], [5.24, 2.057, 19.863], [8.831, 6.976, 19.555], [1.849, 7.238, 21.889], [6.018, 9.192, 15.769], [8.913, 4.368, 19.66], [8.848, 5.872, 23.365], [10.599, 4.573, 22.994], [5.351, 1.989, 21.892], [5.351, 5.869, 23.361], [10.595, 5.659, 19.263], [6.013, 1.963, 15.592], [10.797, 6.007, 15.721], [8.841, 8.133, 17.646], [7.097, 9.822, 22.991], [7.101, 4.576, 22.992], [1.856, 4.905, 12.612], [5.463, 8.388, 18.252], [7.097, 8.349, 21.599], [1.839, -0.036, 15.199], [1.848, 1.987, 21.893], [2.124, 10.173, 18.669], [1.847, 8.678, 23.414], [8.846, 0.62, 23.368], [8.884, 3.119, 18.118], [10.811, 0.655, 19.223], [10.596, 9.823, 22.992], [3.6, 3.099, 21.608], [10.599, 3.099, 21.606], [8.846, 8.679, 23.411], [5.352, 3.429, 23.418], [3.63, 8.11, 17.611], [1.608, 7.231, 19.749], [7.487, 4.463, 17.537], [2.012, 5.172, 16.292], [5.345, 0.62, 23.364], [10.599, 8.349, 21.602], [3.598, 8.35, 21.602], [5.091, 9.897, 19.576], [8.848, 7.237, 21.887], [3.678, 3.946, 19.627], [10.697, 6.966, 17.658], [5.348, 7.238, 21.887], [3.6, 4.573, 22.994], [1.952, 1.84, 19.876], [1.849, 5.868, 23.362], [6.852, 6.976, 17.545], [7.07, 5.662, 19.264], [4.009, 0.952, 14.748], [1.838, 4.575, 19.097], [1.74, 8.272, 18.102], [10.278, 4.479, 17.398], [8.849, 3.43, 23.418], [7.416, 9.349, 18.616], [10.596, 5.82, 21.406], [5.335, 4.72, 19.216], [8.849, 1.986, 21.894], [7.344, 1.73, 17.553], [1.848, 3.427, 23.422], [3.591, 0.571, 21.407], [8.821, 1.537, 19.664], [3.599, 5.822, 21.408], [10.594, 0.571, 21.409], [3.711, 0.841, 19.113], [5.348, 8.677, 23.415], [7.096, 0.571, 21.408], [1.693, 3.454, 17.133], [5.638, 7.188, 19.778], [1.846, 0.619, 23.366], [7.1, 5.821, 21.404], [7.101, 3.1, 21.605], [3.597, 9.824, 22.992], [5.354, 4.464, 14.06], [10.287, 9.414, 18.362], [7.344, 9.018, 15.336], [6.165, 1.494, 16.856], [8.368, 9.321, 16.148], [6.807, 7.22, 12.017], [4.68, 3.22, 14.115], [2.613, 1.081, 15.172], [7.531, 10.047, 12.118], [8.826, 6.557, 16.014], [7.579, 8.418, 14.141], [7.249, 5.67, 16.164], [4.751, 9.452, 14.476], [3.428, 2.74, 18.04], [6.008, 4.969, 15.115], [10.494, 4.453, 14.456], [4.889, 2.1, 14.827], [2.205, 2.26, 15.612], [5.269, 0.748, 17.565], [9.922, 7.098, 11.738]]}, "run_times": ["melt and quench of 2 cells with the learned potential PET-MAD, 64 runs (164 atoms): 2,203 to 5,410 s each on 4 vCPUs (AMD EPYC, Intel Xeon).", "r²SCAN relaxation, 128 runs (164 atoms): 99 to 746 s each on 16 vCPUs (AMD EPYC, Intel Xeon).", "HSE06 single point, 4 runs (164 atoms): 382 to 985 s each on 16 vCPUs (AMD EPYC, Intel Xeon)."]}